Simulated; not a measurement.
{"series": "The resistivity of foreign atoms on the Lu site of Al3Lu", "what_changes": "the foreign element", "about": "These values are gathered from the members' own records, and the series may have further members that aren't given here. A pair of members is compared in the methods that have both. The methods disagree on it if two put it in opposite orders, each by more than any stated margin, and it's otherwise too close to tell if one is within that margin. Signs are counted likewise. A percentage is null where the mean size is within the margin. Agreement between methods doesn't show that they're right.", "quantities": [{"quantity": "the added resistivity in the dilute limit, in µΩ·cm per at.%, as a mean over directions", "methods_and_checks": ["The cold residual resistivity of a lone relaxed defect, by plane-wave PAW DFT, with no spin–orbit coupling. This method passed its lab check on elemental metals. The main method differed from the measured residual resistivities of 67 solutes and vacancies, in 12 elemental metals, by 30% on average, where our limit for passing is 35%. The 6 vacancies were off by a factor of 1.6 on average (5 too high), and the 12 solutes in cobalt by a factor of 1.6 on average (11 too low). The worst was a magnetic solute, too low by a factor of 4.9 in r²SCAN, but within a quarter in three other functionals. The main method differed from 6 less certain values, among them Ru's only two, by a factor of 2.3 on average. We found no measurement for Rh, Ir or a compound."], "members": [{"member": "C beside a vacancy on the Lu site", "r²SCAN": 21.9, "PBEsol": 21.0, "RPBE": 20.1, "LAK": 21.6}, {"member": "N bound to a vacancy on the Lu site", "r²SCAN": 24.2, "PBEsol": 22.7, "RPBE": 21.1, "LAK": 23.9}, {"member": "O bound to a vacancy on the Lu site", "r²SCAN": 24.1, "PBEsol": 23.4, "RPBE": 22.6, "LAK": 23.7}, {"member": "Cl", "r²SCAN": 10.6, "PBEsol": 10.3, "RPBE": 11.5, "LAK": 11.0}], "agreement": {"margin": 0.1, "all methods": {"on_each_member's_sign": {"agree": 4, "disagree": 0}, "on_each_pair's_order": {"agree": 5, "disagree": 1}}, "PBEsol against r²SCAN": {"on_each_member's_sign": {"agree": 4, "disagree": 0}, "on_each_pair's_order": {"agree": 5, "disagree": 0, "too_close_to_tell": 1}, "mean_difference": -0.85, "mean_absolute_difference_as_percent_of_the_mean_size": 4.2, "mean_absolute_difference_in_changes_between_members_as_percent_of_their_mean_size": 8.8}, "RPBE against r²SCAN": {"on_each_member's_sign": {"agree": 4, "disagree": 0}, "on_each_pair's_order": {"agree": 5, "disagree": 0, "too_close_to_tell": 1}, "mean_difference": -1.37, "mean_absolute_difference_as_percent_of_the_mean_size": 9.0, "mean_absolute_difference_in_changes_between_members_as_percent_of_their_mean_size": 28.6}, "LAK against r²SCAN": {"on_each_member's_sign": {"agree": 4, "disagree": 0}, "on_each_pair's_order": {"agree": 5, "disagree": 0, "too_close_to_tell": 1}, "mean_difference": -0.15, "mean_absolute_difference_as_percent_of_the_mean_size": 1.7, "mean_absolute_difference_in_changes_between_members_as_percent_of_their_mean_size": 5.6}}}]}